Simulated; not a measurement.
{"title": "Ca dissolved in Ru₂Al₃", "series": ["Ca in intermetallic compounds, on a host atom's site", "Guests in Ru₂Al₃, on the Al site", "Guests in Ru₂Al₃, on the Ru site"], "method": "Plane-wave PAW DFT in our DFT code, in a neutral periodic cell of the ideal crystal, of fixed size, at 0 K, with no zero-point energy or spin–orbit coupling. The learned potential PET-MAD-S 1.6 proposed starting structures, and gives none of the values. r²SCAN relaxed them with quicker settings: a 2×2×2 k-mesh, a smearing of 0.2 eV, coarser grids, larger cores for a host's late metals, and plane waves that fade out around 390 eV. r²SCAN's energies are single points at those structures, on a 5×5×5 mesh (interpolated from a coarser one) with that cutoff at 450 eV and a search for lower electronic and magnetic states, and are extrapolated from a smearing of 0.1 eV to none. PBEsol, RPBE and optB86b-vdW gave single points on the coarse mesh, with spin only where r²SCAN has moments and with those structures stretched to each one's own lattice, and take r²SCAN's correction for the mesh.", "definitions": "A solution energy is that of putting one guest atom in the crystal, and is positive where that costs energy. The guest comes from face-centred cubic Ca. A removed host atom goes to a reservoir at either of two limits. Each is where the host meets that pure element (hexagonal close-packed Ru; face-centred cubic Al) or, if that comes first, where the other element's vacancies cost nothing. Each method has its own limits, which are named as in r²SCAN. These are outer bounds, which ignore antisites, the host's other compounds and any that the guest would form. A relaxation volume is by how much the defect would swell the crystal at a fixed shape (which the bulk modulus also assumes), from the cell's pressure. The strain energy is roughly what that swelling would take off the solution energy, and hasn't been taken off. A route's highest saddle includes the making of any vacancy, and so is its activation energy in equilibrium, along its easiest direction. Routes and sites that aren't listed aren't compared, and may be lower.", "known_errors": "These solution energies haven't been checked against measurements. In compounds, activation energies were on average 51% off the measured ones, and 9 of 10 were too high. That misses our mark for the values. In tests, a final mesh 1.6 times as dense moved 9 solution energies by 0.03 eV on average (0.9% of their size, and 0.06 eV at most). Cells of twice the size moved 15 solution energies by 0.05 eV on average (1.4% of their size, and 0.19 eV at most). VASP in our DFT code's place moved 9 solution energies by 0.01 eV on average (0.3% of their size, and 0.03 eV at most).", "doubts": ["Some of these results are doubtful; see the notes after them."], "host": {"name": "Ru₂Al₃", "structure": "Os₂Al₃ type", "space_group": "I4/mmm (139)", "r²SCAN lattice constants, Å": [3.077, 3.077, 14.287], "r²SCAN bulk modulus, GPa": 194, "supercell": "125 sites, at least 13.01 Å from their images", "formation energy, eV per atom": {"r²SCAN": -0.77, "PBEsol": -0.67, "RPBE": -0.67, "optB86b-vdW": -0.67}, "r²SCAN mean Bader charges, e": {"Ru": -2.96, "Al": 1.98}, "r²SCAN chemical potentials, in eV from the pure elements'": {"Ru-rich": {"Ru": 0.0, "Al": -1.28}, "Al-rich": {"Ru": -1.91, "Al": 0.0}}}, "sites": {"on the Ru site": {"solution energy, eV": {"against pure Ru": {"r²SCAN": 3.76, "PBEsol": 3.31, "RPBE": 3.51, "optB86b-vdW": 3.23}, "Ru-rich": {"r²SCAN": 3.76, "PBEsol": 3.31, "RPBE": 3.51, "optB86b-vdW": 3.23}, "Al-rich": {"r²SCAN": 1.84, "PBEsol": 1.64, "RPBE": 1.83, "optB86b-vdW": 1.56}}, "agreement": "r²SCAN, PBEsol, RPBE and optB86b-vdW put its value against pure Ru from 3.23 to 3.76 eV, a spread of 14% of r²SCAN's value.", "in r²SCAN": {"guest's nearest atoms' distances, Å": {"Ru": [2.73, 3.05, 3.05, 3.05, 3.05], "Al": [2.76, 2.76, 2.76, 2.76, 2.79, 2.79, 2.79, 2.79, 3.25]}, "guest's Bader charge, e": 1.08, "guest's Bader volume, Å³": 11.1, "guest's moment, μB": 0.06, "relaxation volume, Å³": 14.6, "those distances in the perfect crystal, Å": {"Al": [2.51, 2.51, 2.51, 2.51, 2.65, 2.65, 2.65, 2.65, 2.86], "Ru": [3.02, 3.08, 3.08, 3.08, 3.08]}, "guest's distance from the site, Å": 0.3, "largest move of a host atom, Å": 0.28, "strain energy of the fixed cell, eV": 0.08, "atoms around the guest (x y z from it, Å)": "Ru 0.00 0.00 -2.73; Al -1.72 -1.72 -1.31; Al 1.72 -1.72 -1.31; Al -1.72 1.72 -1.31; Al 1.72 1.72 -1.31; Al 1.60 -1.60 1.63; Al -1.60 -1.60 1.63; Al 1.60 1.60 1.63; Al -1.60 1.60 1.63; Ru 3.03 0.00 0.29; Ru -3.03 0.00 0.29; Ru 0.00 3.03 0.29; Ru 0.00 -3.03 0.29; Al 0.00 0.00 3.25"}}, "on the Al site": {"solution energy, eV": {"against pure Al": {"r²SCAN": 3.12, "PBEsol": 2.84, "RPBE": 2.9, "optB86b-vdW": 2.59}, "Ru-rich": {"r²SCAN": 1.84, "PBEsol": 1.72, "RPBE": 1.78, "optB86b-vdW": 1.47}, "Al-rich": {"r²SCAN": 3.12, "PBEsol": 2.84, "RPBE": 2.9, "optB86b-vdW": 2.59}}, "agreement": "r²SCAN, PBEsol, RPBE and optB86b-vdW put its value against pure Al from 2.59 to 3.12 eV, a spread of 17% of r²SCAN's value.", "in r²SCAN": {"guest's nearest atoms' distances, Å": {"Ru": [2.75, 2.75, 2.75, 2.75, 2.75, 2.75, 2.75, 2.75], "Al": [2.83, 2.83, 3.08, 3.08, 3.08, 3.08]}, "guest's Bader charge, e": 1.16, "guest's Bader volume, Å³": 10.1, "guest's moment, μB": 0.0, "relaxation volume, Å³": 11.3, "those distances in the perfect crystal, Å": {"Ru": [2.65, 2.65, 2.65, 2.65, 2.65, 2.65, 2.65, 2.65], "Al": [2.77, 2.77, 3.08, 3.08, 3.08, 3.08]}, "guest's distance from the site, Å": 0.0, "largest move of a host atom, Å": 0.11, "strain energy of the fixed cell, eV": 0.05, "atoms around the guest (x y z from it, Å)": "Ru -1.59 1.59 -1.59; Ru 1.59 1.59 -1.59; Ru -1.59 1.59 1.59; Ru -1.59 -1.59 -1.59; Ru 1.59 1.59 1.59; Ru -1.59 -1.59 1.59; Ru 1.59 -1.59 -1.59; Ru 1.59 -1.59 1.59; Al 0.00 0.00 2.83; Al 0.00 0.00 -2.83; Al 0.00 3.08 0.00; Al 3.08 0.00 0.00; Al 0.00 -3.08 0.00; Al -3.08 0.00 0.00", "each Wyckoff site's energy over the lowest, with the quicker settings, eV": [["2a", 0.0], ["4e", 0.01]]}}}, "compared": {"Ru-rich": {"lowest of these sites": {"r²SCAN": "Al site", "PBEsol": "Al site", "RPBE": "Al site", "optB86b-vdW": "Al site"}, "each route's highest saddle over the guest on its lowest site, eV": {"by Ru vacancies": {"r²SCAN": 6.88, "PBEsol": 6.37, "RPBE": 6.17, "optB86b-vdW": 6.37}, "by Al vacancies": {"r²SCAN": 3.1, "PBEsol": 2.98, "RPBE": 2.74, "optB86b-vdW": 2.85}}, "lowest of these routes": {"r²SCAN": "by Al vacancies", "PBEsol": "by Al vacancies", "RPBE": "by Al vacancies", "optB86b-vdW": "by Al vacancies"}}, "Al-rich": {"lowest of these sites": {"r²SCAN": "Ru site", "PBEsol": "Ru site", "RPBE": "Ru site", "optB86b-vdW": "Ru site"}, "each route's highest saddle over the guest on its lowest site, or in a pair with a vacancy where that lies lower, eV": {"by Ru vacancies": {"r²SCAN": 3.77, "PBEsol": 3.67, "RPBE": 3.43, "optB86b-vdW": 3.53}, "by Al vacancies": {"r²SCAN": 6.37, "PBEsol": 5.87, "RPBE": 5.61, "optB86b-vdW": 5.57}}, "such a pair's depth under the lowest site, with its vacancy paid for and with no clusters, eV": {"on Ru sites": {"r²SCAN": 0.72, "PBEsol": 0.57, "RPBE": 0.67, "optB86b-vdW": 0.59}}, "lowest of these routes": {"r²SCAN": "by Ru vacancies", "PBEsol": "by Ru vacancies", "RPBE": "by Ru vacancies", "optB86b-vdW": "by Ru vacancies"}}}, "notes_on_the_results": {"doubts": ["The route by Ru vacancies has doubts, which its own record lists.", "The route by Al vacancies has doubts, which its own record lists."]}, "run_times": ["r²SCAN relaxation of the perfect supercell, in our DFT code (125 atoms): 48 s on 16 vCPUs (AMD EPYC).", "r²SCAN single points at the full cutoff, on the fine mesh with a search for lower electronic states, and on the coarse mesh, in our DFT code, 3 runs (125 atoms): 29 to 66 s each on one H100.", "single points in PBEsol, RPBE, optB86b-vdW, in our DFT code, 3 runs (125 atoms): 12 to 30 s each on one H100.", "relaxations of a reference crystal or molecule in each functional, in our DFT code, 8 runs (1 to 5 atoms): 5 to 53 s each on 8 vCPUs (AMD EPYC, Intel Xeon 6975P-C).", "a search for single sites' forms with the learned potential PET-MAD-S 1.6, which only proposes structures, 2 runs (125 atoms): 80 to 126 s each on 4 vCPUs (AMD EPYC).", "r²SCAN relaxations of one site, in our DFT code, 2 runs (125 atoms): 68 to 141 s each on 8 vCPUs (AMD EPYC 9755)."]}